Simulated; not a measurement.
{"formula": "La6Sn2CO", "space_group": "Fm-3m", "property": "relaxed structure and formation energy", "method": {"name": "r²SCAN", "program": "dft", "known_error": "On alloys and other crystals with few anions or none in our tests, it missed measured formation enthalpies by 0.05 eV per atom and volumes by 1.5% on average. Its competing phases and elements may have used one too. Put on one zero, their energies agreed within 0.13 meV per atom in nine of ten, but about one magnetic run in fifty ended in another state."}, "notes": ["A learned potential took the relaxation's first steps, and DFT finished it. No distortion of lower symmetry was looked for, except any that an order of spins or orbitals brings, so the crystal may be unstable against one.", "The values with spin–orbit coupling rest on a further run, with no atom moved. All the others leave it out.", "The hull is built from a list of measured and predicted phases of these elements, in the same method. Most of those were relaxed by a learned potential and then loosely by DFT, which in a few left the potential's cell as it was.", "The states at the Fermi level are averaged over about 0.1 eV.", "Our list of phases has no other structure of this formula, so none was compared."], "structure": {"cell": {"a": 10.278}, "sites": [["La", "24e", 0.2484, 0, 0], ["Sn", "8c", 0.25, 0.25, 0.25], ["C", "4a", 0, 0, 0], ["O", "4b", 0.5, 0.5, 0.5]], "relaxed_in": "r²SCAN", "before_relaxation": {"source": "a calculated one from the Alexandria database", "space_group": "Fm-3m", "cell": {"a": 10.277}, "sites": [["La", "24e", 0.2487, 0, 0], ["Sn", "8c", 0.25, 0.25, 0.25], ["C", "4a", 0, 0, 0], ["O", "4b", 0.5, 0.5, 0.5]]}}, "values": {"formation_energy_eV_per_atom": -1.181, "energy_above_hull_meV_per_atom": 0, "cohesive_energy_eV_per_atom": 5.24, "band_gap_eV": 0.0, "states_at_fermi_level_per_eV_per_atom": 0.56, "unenhanced_sommerfeld_coefficient_mJ_per_K2_per_mol_of_atoms": 1.33, "density_g_per_cm3": 6.72, "volume_Å3_per_atom": 27.15, "magnetic_order": "none", "list_of_orders": [{"order": "parallel spins", "energy_meV_per_magnetic_atom": -1.8}, {"order": "no moments", "energy_meV_per_magnetic_atom": 0}], "formation_energy_with_spin_orbit_eV_per_atom": -1.181, "band_gap_with_spin_orbit_eV": 0.0, "states_at_fermi_level_with_spin_orbit_per_eV_per_atom": 0.57, "dimensions_of_bonding": 3, "is_polar": false, "nearest_neighbours_Å": {"La–C": 2.55, "La–O": 2.59, "La–Sn": 3.63}, "neighbours": {"La": "1 C at 2.55 Å, 1 O at 2.59 Å (C–La–O 180°), 8 La (4 at 3.61 and 4 at 3.66 Å) and 4 Sn at 3.63 Å", "Sn": "12 La at 3.63 Å [cuboctahedron]", "C": "6 La at 2.55 Å [CLa₆ octahedron]", "O": "6 La at 2.59 Å [OLa₆ octahedron]"}, "lowest_mixture_of_other_formulas": [{"formula": "La9Sn3C2", "space_group": "P-3m1", "share_of_atoms": 0.594, "formation_energy_eV_per_atom": -0.604, "structure_is_from": "Alexandria"}, {"formula": "La5Sn3O", "space_group": "I4/mcm", "share_of_atoms": 0.218, "formation_energy_eV_per_atom": -1.433, "structure_is_by_analogy": true}, {"formula": "La6CO5", "space_group": "C2/m", "share_of_atoms": 0.182, "formation_energy_eV_per_atom": -2.635, "structure_is_by_analogy": true}, {"formula": "La", "share_of_atoms": 0.006}], "energy_above_that_mixture_meV_per_atom": -30}, "notes_on_the_results": {"notes": ["The formation energy is relative to double hcp La, grey Sn, graphite and O₂ molecules.", "The relaxed crystal is itself among the listed phases, one from Alexandria.", "This is the lowest state found from seven collinear starts. The list's distances and energies, per La, are from rougher runs with fewer k-points, on the structure relaxed from parallel spins. With the two compared states relaxed and with the full k-points, the lowest of them loses its moments."]}, "run_times": {"relaxation_and_ground_state": ["The learned potential PET-MAD, first guess at the structure, which DFT may not use (10 atoms): 14 s on 4 vCPUs (AMD EPYC).", "r²SCAN single point, 15 runs (10 atoms): from 7 s (5×5×5 k-mesh, light settings) to 93 s (5×5×5 k-mesh, spin-polarised, light settings) on 4 vCPUs (AMD EPYC), summing to 7.5 min.", "r²SCAN single point, 6 runs (20 atoms, 64 k-points, spin-polarised, light settings): 12 to 18 s each on 16 vCPUs (AMD EPYC), summing to 91 s.", "r²SCAN relaxation (10 atoms, 5×5×5 k-mesh, 4 steps): 17 s on 4 vCPUs (AMD EPYC).", "r²SCAN single point with band energies (10 atoms, 6×6×6 k-mesh, bands at 47 k-points): 32 s on 4 vCPUs (AMD EPYC).", "r²SCAN single point with density of states (10 atoms, 4×4×4 k-mesh, 8×8×8 k-mesh for the density of states): 13 s on 4 vCPUs (AMD EPYC).", "r²SCAN+SOC single point with density of states (10 atoms, 4×4×4 k-mesh, 8×8×8 k-mesh for the density of states): 17 s on 16 vCPUs (AMD EPYC).", "Together these used 64 vCPU-minutes."]}}